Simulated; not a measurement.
{"formula": "BiScSe3", "space_group": "R3m", "property": "refractive index and optical absorption", "method": {"name": "r²SCAN+rVV10 by independent particles, moved to HSE06's gap, without excitons, local fields, phonons or spin–orbit coupling", "program": "dft", "known_error": "In our test on PbTe, whose gap spin–orbit coupling nearly closes, this method falsely made it a solar cell of 28% efficiency."}, "notes": ["Local fields would lower the index and the absorption most for light polarised perpendicular to its layers. In our tests on four layered semiconductors, that index less the one within the layers was 0.2 to 0.6 too high, so a large birefringence may be half the real one, and a small one many times too small or of the wrong sign. If p, d or f levels of Bi form a band edge, spin–orbit coupling mixes them, which can brighten a weak or forbidden transition, though not one that parity forbids, and can shrink the spread between polarisations.", "The onsets share the error of HSE06's gap. In our tests on 56 compounds of Tl, Pb or Bi, HSE06 without spin–orbit coupling missed the measured gap by 0.5 eV on average, and was usually too wide.", "Coordinates of k are in the reciprocal axes of the conventional cell.", "The remaining notes are on the crystal's structure and ground state.", "Without spin–orbit coupling, the gap in r²SCAN+rVV10 of a compound of Pb, Bi or Po can be far wider than the real one, as it is in PbTe and Bi₂Te₃.", "With spin–orbit coupling a gap in r²SCAN+rVV10 is usually too narrow, so it needn't be nearer the real one than the gap without."], "caution": "Some of these results are doubtful; see the notes after them.", "structure": {"cell": {"a": 3.987, "c": 28.801}, "sites": [["Sc", "3a", 0, 0, 0], ["Bi", "3a", 0, 0, 0.2025], ["Se", "3a", 0, 0, 0.3784], ["Se", "3a", 0, 0, 0.6088], ["Se", "3a", 0, 0, 0.8137]], "relaxed_in": "r²SCAN+rVV10", "starting_structure": "a guess, made by putting other elements into a structure that a learned potential had relaxed, and scaling its cell"}, "values": {"refractive_index_at_long_wavelengths": 3.36, "electronic_permittivity": 11.3, "refractive_index_at_589_nm": 4.19, "refractive_index_at_589_nm_by_polarisation": {"across c": 4.31, "along c": 3.93}, "birefringence_at_long_wavelengths": 0.128, "birefringence_at_589_nm": 0.372, "abbe_number": null, "onset_of_direct_absorption_at_1_per_μm_eV": 1.75, "onset_above_band_gap_eV": 0.13, "onset_of_direct_absorption_at_10_per_μm_eV": 2.36, "direct_absorption_at_589_nm_per_μm": 4.1, "efficiency_of_an_ideal_solar_cell_0.5_μm_thick_by_direct_absorption_percent": 26.1}, "ground_state": {"method": "r²SCAN+rVV10", "program": "dft", "energy_above_hull_meV_per_atom": 42, "magnetic_order": "none"}, "notes_on_the_results": {"notes": ["Spin–orbit coupling takes much of HSE06's gap, so this spectrum, which lacks it, may be far from the real one.", "Every transition is moved up by 0.17 eV, which makes the least direct gap 1.62 eV, as in HSE06. That is also its band gap.", "The transition across r²SCAN+rVV10's least direct gap, at the zone-boundary point k = (0, 0, 1.5), is weak: its Kane energy 2|p|²/m is 0.86 eV, as a mean over polarisations (0.00 across c and 2.6 along c). The first transition at that point whose mean Kane energy is 1 eV or more lies 0.51 eV higher.", "Some polarisation reaches 1 per μm at 1.67 eV, and at 1.79 eV all of them do, a spread of 0.12 eV. By axis, it is first reached at 1.79 eV across c and 1.67 eV along c.", "Up to 9 eV, the mean ε₂, smoothed, has a peak of 21 at 3.8 eV.", "Light of 589 nm lies above the direct gap, so the index there is the real part of a complex one, which we haven't tested and which can change fast with the wavelength. The mean index rises by 0.8725 from 656 to 486 nm, for an Abbe number of 3.7, which doesn't count, since the crystal absorbs at or near those wavelengths.", "Sunlight (AM1.5G) offers 24.8 mA/cm² above the band gap of 1.62 eV, of which a film 500 nm thick on a mirror, with no reflection at its front, absorbs 21.5. With only the radiative loss of a perfect absorber with that gap, a film's efficiency would be 26.1%.", "Spin–orbit coupling, which is left out, narrows the least direct gap by 0.97 eV, and may move the onsets by as much. The absorption at 589 nm could then be much stronger. A solar cell's efficiency could be far from this one."]}, "run_times": {"this_property": ["HSE06 single point with band energies (5 atoms, 121 k-points, bands at 3 k-points): 27 s on 16 vCPUs (AMD EPYC).", "r²SCAN+rVV10 single point with independent-particle optics, 2 runs (5 atoms, 121 k-points): 25 s (1 k-point for the optics, 14 empty bands) and 3.1 min (30 empty bands) on 4 vCPUs (Intel Xeon).", "Together these used 21 vCPU-minutes."]}}